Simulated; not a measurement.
{"formula": "C4H4O4", "space_group": "Pc", "property": "orbital make-up of the electronic states", "method": {"name": "r²SCAN+rVV10, with Löwdin's projections of the states", "program": "our DFT code", "known_error": "In our tests on 61 crystals, our DFT code and VASP agreed within 0.05 eV on a centre and 1 point on a share nine times in ten, but another choice of orbitals often changes a share by 10 to 60% of itself, and typically moves a centre by 0.1 eV, or by 0.3 for an early metal's d and 0.7 for a metal's p."}, "notes": ["Our DFT code projects the states on free atoms' orbitals, made orthogonal by Löwdin's method, and our own script averages over energy, so counts and shares are approximate.", "A shell's centre is the mean energy of the middle 80% of its filled states, over all its element's atoms, and its marks are the means around their 10% and 90% points. Its count includes its share of the bonds, so a formally empty shell has one too.", "Energies are from the valence-band top, and states are counted down to −12 eV. A shell may have gaps between its marks, so its centre is a mean and needn't be a level. Weight in a distant band can pull a mark far out, and the centre too.", "The shares of the highest filled and the lowest empty state are means over any states that are degenerate with them. Those within 0.3 eV can differ, since a flatter band nearby can outweigh that state.", "The rest of the states lies in shells that aren't named, such as most elements' outer s, or in no orbital, as between the atoms.", "The remaining notes are on the crystal's structure and ground state.", "In a crystal of molecules, the gap in r²SCAN+rVV10 was typically 35 to 45% narrower than by G₀W₀ in our tests."], "caution": "Some of these results are doubtful; see the notes after them.", "structure": {"cell": {"a": 3.523, "b": 7.389, "c": 8.367, "beta": 99.68}, "sites": [["C", "2a", 0, 0.0276, 0], ["C", "2a", 0.0904, 0.3648, 0.0477], ["C", "2a", 0.1579, 0.1909, 0.0888], ["C", "2a", 0.8434, 0.4484, 0.906], ["H", "2a", 0.0116, 0.231, 0.5074], ["H", "2a", 0.2376, 0.4655, 0.1301], ["H", "2a", 0.3534, 0.1634, 0.201], ["H", "2a", 0.6974, 0.2139, 0.8119], ["O", "2a", 0.1319, 0.1222, 0.5711], ["O", "2a", 0.6625, 0.35, 0.7875], ["O", "2a", 0.7658, 0.0291, 0.8719], ["O", "2a", 0.8057, 0.3857, 0.3991]], "relaxed_in": "r²SCAN+rVV10", "starting_structure": "a measured one from the Crystallography Open Database"}, "values": {"filled_shells": {"C 2p": {"electrons_per_atom": 2.4, "centre_eV": -4.78, "lower_mark_eV": -9.6, "upper_mark_eV": -0.7}, "H 1s": {"electrons_per_atom": 0.5, "centre_eV": -6.02, "lower_mark_eV": -10.2, "upper_mark_eV": -2.3}, "O 2p": {"electrons_per_atom": 4.7, "centre_eV": -3.27, "lower_mark_eV": -8.1, "upper_mark_eV": -0.4}}, "shares_within_0.3_eV_of_the_valence_band_top_percent": {"O 2p": 80, "C 2p": 16, "H 1s": 2, "the rest": 2}, "shares_within_0.3_eV_of_the_conduction_band_bottom_percent": {"C 2p": 67, "O 2p": 29, "the rest": 3}, "shares_of_the_highest_filled_state_percent": {"O 2p": 78, "C 2p": 16, "H 1s": 4, "the rest": 3}, "shares_of_the_lowest_empty_state_percent": {"C 2p": 65, "O 2p": 31, "the rest": 4}}, "ground_state": {"method": "r²SCAN+rVV10", "program": "our DFT code", "energy_above_hull_meV_per_atom": 174, "magnetic_order": "none"}, "notes_on_the_results": {"notes": ["What a shell has below the lowest energy that is counted, as in the 2s bands of N, O and F, is left out, so its count can be short. That limit may run through a band here, so the marks and centres of H 1s may depend on it.", "The remaining notes are on the crystal's structure and ground state.", "Its volume ends 7% smaller than in the measured structure from which it began. The calculation leaves out thermal and zero-point expansion."]}, "run_times": {"this_property": ["Our DFT code, r²SCAN+rVV10 single point with density of states (24 atoms, 84 k-points, 896-point k-mesh for the density of states): 34 s on 16 vCPUs (AMD EPYC)."]}}